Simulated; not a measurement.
{"formula": "TaMnIrAl", "space_group": "F-43m", "property": "electronic permittivity and Born charges", "method": {"name": "HSE06 perturbation theory, with the ions held, on the structure from r²SCAN", "program": "dft", "known_error": "In our tests of HSE06 on 19 crystals without moments, the electronic permittivity was typically 2% from the measured one, and at worst 35% too low."}, "notes": ["The indices and the reflectance, at normal incidence, hold well below the gap and above the vibrations, and the polarisability is by Clausius and Mossotti's relation.", "The structure's stability wasn't tested in HSE06.", "The values leave out spin–orbit coupling.", "The remaining notes are on the crystal's structure and ground state.", "In an intermetallic compound, boride, carbide or silicide of a transition metal, the gap in r²SCAN can be too wide as well as too narrow."], "caution": "Some of these results are doubtful; see the notes after them.", "structure": {"cell": {"a": 6.078}, "sites": [["Ta", "4a", 0, 0, 0], ["Mn", "4c", 0.25, 0.25, 0.25], ["Ir", "4d", 0.75, 0.75, 0.75], ["Al", "4b", 0.5, 0.5, 0.5]], "relaxed_in": "r²SCAN", "starting_structure": "a calculated one from the Open Quantum Materials Database"}, "values": {"electronic_permittivity": 17.9, "refractive_index": 4.23, "principal_refractive_indices": [4.23, 4.23, 4.23], "birefringence": 0.0, "reflectance_below_the_gap": 0.381, "electronic_polarisability_Å3_per_formula_unit": 11.4, "electronic_permittivity_tensor": [[17.9, 0, 0], [0, 17.9, 0], [0, 0, 17.9]], "born_charges_e": [{"site": "Ta", "mean": 6.65}, {"site": "Mn", "mean": -3.93}, {"site": "Ir", "mean": -5.69}, {"site": "Al", "mean": 2.96}]}, "ground_state": {"method": "r²SCAN", "program": "dft", "energy_above_hull_meV_per_atom": 0, "magnetic_order": "none"}, "notes_on_the_results": {"notes": ["Where the gap without exact exchange is narrow or closed, as it is here, HSE06's electronic permittivity can be far off."]}, "run_times": {"this_property": ["HSE06 single point (4 atoms, 5×5×5 k-mesh): 6 s on 16 vCPUs (AMD EPYC).", "HSE06 DFPT permittivity and Born charges with their ground state (4 atoms, 5×5×5 k-mesh, 6×6×6 k-mesh for the field's response in a reduced basis, 10×10×10 k-mesh for the sum of the electric susceptibility, 3×3×3 k-mesh for the exact exchange in that response): 2.1 min on 16 vCPUs (AMD EPYC).", "Together these used 35 vCPU-minutes."]}}